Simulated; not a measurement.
{"formula": "CaRhSbO6", "space_group": "P-31c", "property": "plasma frequency and Fermi velocity", "method": {"name": "r²SCAN", "program": "The DFT code and BoltzTraP2 26.3.1", "known_error": "In our tests on 28 metals, its plasma frequencies missed the measured ones by 13% in the median and were mostly too high, most of all in the magnets Fe and FeSn, at 1.7 and 2.6 times the measured."}, "notes": ["BoltzTraP2 interpolated the bands from 657 irreducible k-points. The sums over the Fermi surface are at 300 K, without spin–orbit coupling, averaged over magnetic domains. The plasma frequency is Drude's, unscreened. All electrons are taken to have one mean free path λ, which isn't calculated. Correlations that make electrons heavier are left out.", "These are the figures of the magnetic order that is given, and can change much with that order.", "The remaining notes are on the crystal's structure and ground state.", "Without a U, r²SCAN can turn an insulating oxide or halide with moments into a metal.", "The magnetic orders were compared without spin–orbit coupling, which is strong on Rh, and can change which is lowest.", "r²SCAN can give a metal moments that are too large, or that the real one lacks, and can choose the wrong order."], "caution": "Some of these results are doubtful; see the notes after them.", "structure": {"cell": {"a": 5.205, "c": 10.005}, "sites": [["Ca", "2b", 0, 0, 0], ["Rh", "2c", "1/3", "2/3", 0.25], ["Sb", "2d", "2/3", "1/3", 0.25], ["O", "12i", 0.0052, 0.3676, 0.1429]], "relaxed_in": "r²SCAN", "starting_structure": "a calculated one from the Alexandria database"}, "values": {"plasma_frequency_eV": 0.7, "rms_fermi_velocity_1e5_m_per_s": 1.17, "resistivity_times_mean_free_path_1e-16_ohm_m2": 125, "lowest_plasma_frequency_eV": 0.34, "highest_plasma_frequency_eV": 0.83, "resistivity_times_mean_free_path_along_best_axis_1e-16_ohm_m2": 94.0, "resistivity_times_mean_free_path_along_worst_axis_1e-16_ohm_m2": 380, "spin_polarisation_of_current_percent": -100}, "ground_state": {"method": "r²SCAN", "program": "dft", "energy_above_hull_meV_per_atom": 102, "magnetic_order": "ferromagnetic", "kind_of_order_is_decided_in_this_method": false}, "notes_on_the_results": {"notes": ["The plasma frequency is 0.83 eV in the ab plane and 0.34 along c, with a root mean square of 0.70.", "The resistivity times λ is 94.0 × 10⁻¹⁶ Ω m² in the ab plane and 380 along c, with a harmonic mean of 125.", "The mean plasma frequency is 0.00 eV for the majority spin and 0.70 eV for the minority spin, which add in squares. In these sums the two spins have 0.00 and 0.18 states per eV and atom. With one relaxation time, the current's spin polarisation is 100%, in favour of the minority spin.", "In this method it has few carriers, whose number rests on a slight overlap of the bands, so these figures are only rough.", "The remaining notes are on the crystal's structure and ground state.", "The magnetic order is undecided, since the lowest states are too close to rank with confidence.", "A distortion to a lower symmetry strains the crystal by up to 0.5% and shifts atoms by up to 0.02 Å, which is averaged out in the structure that is given."]}, "run_times": {"this_property": ["r²SCAN single point with band energies, 6 runs (18 atoms, 432 k-points, spin-polarised): from 41 s (bands at 95 k-points) to 69 s (bands at 320 k-points) on 16 vCPUs (AMD EPYC), summing to 5.8 min.", "BoltzTraP2, band interpolation and Boltzmann transport, 3 runs (18 atoms): from 3 s (7 bands, 95 irreducible k-points) to 4 s (7 bands, 657 irreducible k-points) on 4 vCPUs (AMD EPYC), summing to 11 s.", "Together these used 93 vCPU-minutes."]}}